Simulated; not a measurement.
{"formula": "Ca4Mg3In", "space_group": "R-3m", "property": "electric field gradients and quadrupole couplings", "method": {"name": "r²SCAN", "program": "dft", "known_error": "In our tests on 74 crystals, 83 quadrupole couplings of various elements lay typically 10% from the measured ones, and within 25% four times in five, though small ones can be far off."}, "notes": ["The gradients are for atoms at rest. Vzz is the tensor's principal value of largest size. A coupling is the size of eQVzz/h, for the isotope's tabulated quadrupole moment Q (Stone, IAEA, INDC(NDS)-0833, 2021). A site's number counts its element's sites in the structure's order.", "Spin–orbit coupling is left out, which can move the gradients at and beside In. In our tests it moved some heavy elements' by next to nothing, and Bi's in Bi₂Se₃ by over half."], "caution": "Some of these results are doubtful; see the notes after them.", "structure": {"cell": {"a": 5.54, "c": 27.304}, "sites": [["Ca", "6c", 0, 0, 0.1278], ["Ca", "6c", 0, 0, 0.3781], ["Mg", "3a", 0, 0, 0], ["Mg", "6c", 0, 0, 0.2533], ["In", "3b", 0, 0, 0.5]], "relaxed_in": "r²SCAN", "starting_structure": "a calculated one from the Alexandria database"}, "values": {"sites": {"Ca1": {"Vzz_1e21_V_per_m2": 0.22, "asymmetry": 0.0, "isotope": "43Ca", "quadrupole_coupling_size_MHz": 0.22, "highest_NQR_line_MHz": 0.047}, "Ca2": {"Vzz_1e21_V_per_m2": -0.48, "asymmetry": 0.0, "isotope": "43Ca", "quadrupole_coupling_size_MHz": 0.477, "highest_NQR_line_MHz": 0.102}, "Mg1": {"Vzz_1e21_V_per_m2": -0.4, "asymmetry": 0.0, "isotope": "25Mg", "quadrupole_coupling_size_MHz": 1.93, "highest_NQR_line_MHz": 0.578}, "Mg2": {"Vzz_1e21_V_per_m2": -0.03}, "In": {"Vzz_1e21_V_per_m2": 0.87, "asymmetry": 0.0, "Vzz_axis": "along c (towards a neighbouring Ca)", "isotope": "115In", "quadrupole_coupling_size_MHz": 16.2, "highest_NQR_line_MHz": 2.7}}}, "ground_state": {"method": "r²SCAN", "program": "dft", "energy_above_hull_meV_per_atom": 40, "magnetic_order": "none"}, "notes_on_the_results": {"notes": ["At In, a coarser mesh of k-points changes the gradient by 19%.", "By Löwdin's projections, In's p orbital along the axis of Vzz holds 1.05 electrons, and the two across it 1.05 each on average. These counts move charge from anions to cations, so they compare only between sites with like neighbours, and to about 0.03 electron. In our tests an imbalance of under 0.2 electron followed the gradient poorly.", "At Ca1, Ca2, Mg1 and Mg2, a coarser mesh of k-points may change the gradient by up to a quarter, or by 0.04 × 10²¹ V/m² where it is small.", "At Mg2 the asymmetry comes out as 0.00, and 25Mg's coupling and highest NQR line as 0.14 and 0.042 MHz. Only Vzz is given as a value, and it shows only that the gradient is near zero, since in a metal so small a one may be mostly the k-mesh's noise."]}, "run_times": {"this_property": ["r²SCAN single point with electric field gradients, 2 runs (8 atoms): 7 s (864 k-points) and 12 s (1,728 k-points) on 16 vCPUs (AMD EPYC).", "r²SCAN single point (8 atoms, 392 k-points): 17 s on 4 vCPUs (AMD EPYC).", "Together these used 6.2 vCPU-minutes."]}}